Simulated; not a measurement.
{"formula": "Fr2NiP2", "space_group": "Cmcm", "property": "band gap", "method": {"name": "HSE06, without phonons or spin–orbit coupling, but for the values that name the coupling", "program": "dft", "known_error": "In our tests on eight compounds of Cr, Fe, Co or Ni without moments, HSE06's gap was always wider than the measured one, by 0.5 to 2.3 eV, about as much as it lay above plain r²SCAN's."}, "notes": ["HSE06's band edges were sought on its k-mesh, at points where the ground state's bands lie at or near their edges, and where its own levels pointed to a narrower gap. So a place that symmetry doesn't fix is usually taken from those bands, and is only rough.", "The change that spin–orbit coupling makes to the gap is from HSE06 made self-consistent with it.", "Coordinates of k are in the reciprocal axes of the conventional cell.", "The remaining notes are on the crystal's structure and ground state.", "Nearly all the compounds of Fr from which the hull is built are copies of like elements' compounds, so a missing competing phase is likelier than usual."], "structure": {"cell": {"a": 7.045, "b": 14.691, "c": 5.93}, "sites": [["Fr", "4c", 0, 0.2134, 0.25], ["Fr", "4c", 0, 0.5907, 0.25], ["Ni", "4a", 0, 0, 0], ["P", "8g", 0.1543, 0.9134, 0.25]], "relaxed_in": "r²SCAN+rVV10", "starting_structure": "a guess, made by putting other elements into another crystal's structure, with its cell estimated from like compounds, by learned potentials and a fit to DFT's volumes"}, "values": {"band_gap_eV": 1.51, "gap_type": "indirect", "valence_top_at": "zone-boundary point k = (0, 0, 0.5)", "conduction_bottom_at": "near k = (0.37, 1, 0.28)", "least_direct_gap_eV": 1.92, "least_direct_gap_at": "near k = (0.37, 1, 0.28)", "band_gap_with_spin_orbit_eV": 1.51, "least_direct_gap_with_spin_orbit_eV": 1.89}, "ground_state": {"method": "r²SCAN+rVV10", "program": "dft", "energy_above_hull_meV_per_atom": 0, "band_gap_eV": 0.67, "band_gap_with_spin_orbit_eV": 0.67, "magnetic_order": "none"}, "run_times": {"this_property": ["HSE06 single point with band energies (10 atoms, 48 k-points, bands at 6 k-points): 60 s on 32 vCPUs (AMD EPYC).", "HSE06 single point with band energies (10 atoms, 3×3×3 k-mesh, bands at 2 k-points): 31 s on 16 vCPUs (Intel Xeon).", "HSE06+SOC single point with band energies (10 atoms, 3×3×3 k-mesh, bands at 2 k-points): 15 min on 16 vCPUs (AMD EPYC).", "Together these used 4.7 vCPU-hours."]}}